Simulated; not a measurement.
{"title": "Diffusion of Y through TaSi₂, by Ta vacancies", "series": ["Guests in TaSi₂, on the Ta site", "Y in silicides, on a metal's site"], "method": "Plane-wave PAW DFT in our DFT code, in a neutral periodic cell of the ideal crystal, of fixed size, at 0 K, with no zero-point energy or spin–orbit coupling. The learned potentials PET-MAD-S 1.6 and PET-OMat-S 1.0 proposed starting structures, and give none of the values. r²SCAN relaxed them with quicker settings: a 2×2×2 k-mesh, a smearing of 0.2 eV, coarser grids, larger cores for a host's late metals, and plane waves that fade out around 390 eV. r²SCAN's energies are single points at those structures, on a 5×5×5 mesh (interpolated from a coarser one) with that cutoff at 390 eV and a search for lower electronic and magnetic states, and are extrapolated from a smearing of 0.1 eV to none. PBEsol, RPBE and optB86b-vdW gave single points on the coarse mesh, with spin only where r²SCAN has moments and with those structures stretched to each one's own lattice, and take r²SCAN's correction for the mesh. Tantalum has 13 valence electrons.", "search": "As the barrier was high, each potential led a search of its own. In the one that is kept, the potential found 24 forms and tried 187 paths between them. Over both, r²SCAN made 54 relaxations, screened the saddles that could matter by single points, and made 39 climbing-image elastic bands, from bent starts. No saddle's vibrations were calculated. The search allows one vacancy, within 5.9 Å of the guest, and at most one host atom on a wrong site, so it leaves out clusters of vacancies. This is diffusion through the perfect lattice, while in a real film grain boundaries are often much faster.", "definitions": "The migration barrier is the highest saddle of the lowest path found on which the guest can travel without end, over the defect's lowest form. The pair has to travel as a whole, so the vacancy must also get round the guest, or leave it and come back. A binding energy is positive where the two attract. The activation energies are the highest saddle over the lone guest on its site, with and without the cost of making the vacancy, and hold at low temperature while few guests are paired. But where a vacancy costs less than the binding energy, most guests on these sites are paired in equilibrium, so the one with equilibrium vacancies counts from the pair, and equals the migration barrier. Clusters aren't allowed for. A guest that prefers another sort of site has to pay that difference too. A removed host atom goes to a reservoir at either of two limits. Each is where the host meets that pure element (body-centred cubic Ta; diamond-cubic Si) or, if that comes first, where the other element's vacancies cost nothing. Each method has its own limits, which are named as in r²SCAN. These are outer bounds, which ignore antisites, the host's other compounds and any that the guest would form. A relaxation volume is by how much the defect would swell the crystal at a fixed shape (which the bulk modulus also assumes), and directions are on the conventional cell's three axes.", "known_errors": "Against measurements, the main method's activation energies with equilibrium vacancies, taken at a pure element's chemical potential or midway between the two and not at these records' narrower limits, were 51% off on average (2.25 eV, and at worst 101% too high, for Mo in MoSi₂) for 10 cases in TiC, ZrC, NbC, NiAl, MoSi₂, TiSi₂, CoSi₂ and TiN, and 9 were too high. That misses our mark for the values. The other functionals erred alike. The cell's size and the search's limits explain a part. The rest, which wasn't tested, is probably that real samples are off stoichiometry, and diffuse by clusters of defects or along boundaries. So diffusion in a real film may be many decades faster. The barrier wasn't checked apart from the other terms. In tests, a final mesh 1.6 times as dense moved 9 barriers by 0.01 eV on average (0.4% of their size, and 0.03 eV at most), and 21 vacancies' formation energies by 0.03 eV on average (1.4% of their size, and 0.13 eV at most). Cells of twice the size moved 14 barriers by 0.09 eV on average (3.0% of their size, and 0.39 eV at most), and 12 vacancies' formation energies by 0.07 eV on average (2.3% of their size, and 0.29 eV at most). VASP in our DFT code's place moved 7 barriers by 0.01 eV on average (0.3% of their size, and 0.02 eV at most), and 4 vacancies' formation energies by 0.01 eV on average (0.3% of their size, and 0.02 eV at most). The search can miss a lower path or form. Of 53 routes that a test searched again, twice as hard and with other potentials, 4 ended with a saddle or a resting form over 0.1 eV lower, and 2 with one that much higher, by up to 23% of the barrier. Binding energies are less sure in proportion. The denser mesh moved 7 of them by 0.03 eV on average (9% of their size, and 0.06 eV at most), and the larger cells moved 10 by 0.04 eV (10%, and 0.14 eV at most).", "doubts": ["Some of these results are doubtful; see the notes after them."], "host": {"name": "TaSi₂", "structure": "CrSi₂ type", "space_group": "P6_222 (180)", "r²SCAN lattice constants, Å": [4.777, 4.777, 6.556], "r²SCAN bulk modulus, GPa": 196, "supercell": "162 sites, at least 13.11 Å from their images", "formation energy, eV per atom": {"r²SCAN": -0.46, "PBEsol": -0.58, "RPBE": -0.44, "optB86b-vdW": -0.45}, "r²SCAN mean Bader charges, e": {"Ta": 0.94, "Si": -0.47}, "r²SCAN chemical potentials, in eV from the pure elements'": {"Ta-rich": {"Ta": 0.0, "Si": -0.69}, "Si-rich": {"Ta": -1.38, "Si": 0.0}}}, "values": {"migration barrier, eV": {"r²SCAN": 5.56, "PBEsol": 5.5, "RPBE": 5.21, "optB86b-vdW": 5.27}, "vacancy's formation energy, eV": {"against pure Ta": {"r²SCAN": 3.39, "PBEsol": 3.29, "RPBE": 2.99, "optB86b-vdW": 3.09}, "Ta-rich": {"r²SCAN": 3.39, "PBEsol": 3.29, "RPBE": 2.99, "optB86b-vdW": 3.09}, "Si-rich": {"r²SCAN": 2.01, "PBEsol": 1.54, "RPBE": 1.66, "optB86b-vdW": 1.73}}, "activation energy with equilibrium vacancies, eV": {"Ta-rich": {"r²SCAN": 8.69, "PBEsol": 8.57, "RPBE": 7.98, "optB86b-vdW": 8.13}, "Si-rich": {"r²SCAN": 7.32, "PBEsol": 6.82, "RPBE": 6.65, "optB86b-vdW": 6.77}}, "binding energy of the lowest pair, eV": {"r²SCAN": 0.26, "PBEsol": 0.22, "RPBE": 0.22, "optB86b-vdW": 0.22}, "activation energy at a fixed concentration of vacancies, eV": {"r²SCAN": 5.3, "PBEsol": 5.28, "RPBE": 4.99, "optB86b-vdW": 5.04}, "r²SCAN binding energy of a pair 4.98 Å apart, partly with the quicker settings, eV": -0.05, "the path's highest hop that moves the guest": {"in which": "the guest moves 4.54 Å", "its top over the lowest pair, eV": {"r²SCAN": 4.79, "PBEsol": 5.12, "RPBE": 4.77, "optB86b-vdW": 4.96}}, "directions": "That barrier is for travel along [0 0 1] or any equivalent. A vacancy that goes further than 5.9 Å from the guest wasn't tried, and might open more directions at that barrier.", "migration barrier in all three dimensions (an upper bound), eV": {"r²SCAN": 5.89, "PBEsol": 5.78, "RPBE": 5.52, "optB86b-vdW": 5.59}, "agreement": "r²SCAN, PBEsol, RPBE and optB86b-vdW put the migration barrier from 5.21 to 5.56 eV, a spread of 6% of r²SCAN's value."}, "rates": {"about": "Each is log₁₀ of a rate in s⁻¹, as ν exp(−E/kT) with that functional's energy. ν is 3.7 THz, the frequency in a sine-shaped well of the limiting hop's r²SCAN height, length and mass. That leaves out the entropy and the number of equivalent hops, which can add two or more decades, and an error of 0.1 eV is 0.75 decades at 400 °C.", "one pair's passages over the highest saddle": {"100 °C": {"r²SCAN": -62.5, "PBEsol": -61.7, "RPBE": -57.8, "optB86b-vdW": -58.6}, "400 °C": {"r²SCAN": -29.0, "PBEsol": -28.6, "RPBE": -26.4, "optB86b-vdW": -26.9}, "800 °C": {"r²SCAN": -13.5, "PBEsol": -13.3, "RPBE": -11.9, "optB86b-vdW": -12.2}}}, "the lowest form, in r²SCAN": {"form": "The guest is on a site of Ta, 0.07 Å from its centre. Empty site: Ta (4.6 Å from the guest).", "guest's nearest atoms' distances, Å": {"Si": [2.68, 2.68, 2.69, 2.72, 2.8, 2.81, 2.82, 2.87, 2.87, 2.92], "Ta": [3.22, 3.24, 3.24, 3.3]}, "guest's Bader charge, e": 1.36, "guest's Bader volume, Å³": 12.6, "guest's moment, μB": 0.0, "relaxation volume, Å³": 7.1, "atoms around the guest (x y z from it, Å)": "Si -1.22 -0.70 2.28; Si 1.29 -0.70 -2.24; Si 1.30 0.64 2.27; Si -1.35 0.69 -2.25; Si -2.42 -1.41 0.01; Si 2.49 1.29 0.01; Si 2.48 -1.35 0.03; Si -2.48 1.43 -0.09; Si 0.05 2.87 0.02; Si 0.05 -2.92 0.02; Ta -1.14 2.04 2.22; Ta -1.15 -2.10 -2.18; Ta 1.26 2.05 -2.17; Ta 1.24 -2.10 2.22"}, "the highest saddle, in r²SCAN": {"on a hop in which": "an atom of Ta moves 3.31 Å", "that atom's nearest atoms' distances, Å": {"Si": [2.36, 2.36, 2.52, 2.52, 2.69, 2.74]}, "guest's nearest atoms' distances, Å": {"Si": [2.67, 2.69, 2.69, 2.7, 2.81, 2.83, 2.84, 2.84, 2.86, 2.9], "Ta": [3.2, 3.22, 3.26, 3.32]}, "guest's Bader charge, e": 1.35, "guest's Bader volume, Å³": 12.6, "guest's moment, μB": 0.0, "relaxation volume, Å³": 17.1, "atoms around the guest (x y z from it, Å)": "Si -1.17 -0.72 2.29; Si 1.31 -0.69 -2.24; Si -1.28 0.68 -2.26; Si 1.35 0.63 2.26; Si -2.46 -1.35 0.03; Si 2.52 1.28 0.03; Si -2.48 1.38 -0.04; Si 2.50 -1.35 0.02; Si 0.09 2.86 0.01; Si 0.06 -2.90 0.03; Ta -1.10 2.03 2.21; Ta -1.17 -2.08 -2.17; Ta 1.32 2.04 -2.17; Ta 1.28 -2.11 2.21"}, "path": {"about": "Energies here are r²SCAN's with the quicker settings, over form A, which is the lowest with the final ones. These hops can be repeated without end, and each round advances the guest by 2.19 Å along [0 0 1] on average.", "forms": {"A": {"energy, eV": 0.0, "form": "The guest is on a site of Ta, 0.07 Å from its centre. Empty site: Ta (4.6 Å from the guest)."}, "B": {"energy, eV": 0.16, "form": "The guest is on a site of Ta, 0.05 Å from its centre. Empty site: Ta (4.7 Å from the guest)."}}, "hops": [{"from": "A", "to": "B", "in which": "an atom of Ta moves 3.31 Å", "top, eV": 5.63}, {"from": "B", "to": "A", "in which": "an atom of Ta moves 3.31 Å", "top, eV": 5.63}, {"from": "A", "to": "A", "in which": "the guest moves 4.54 Å", "top, eV": 4.85}]}, "notes_on_the_results": {"doubts": ["A host atom's hop limits the path, and atoms can take wrong sites well under its top. Cycles with two host atoms on wrong sites weren't tried, so the barrier is an upper bound."]}, "run_times": ["r²SCAN relaxation of the perfect supercell, in our DFT code (162 atoms): 145 s on 16 vCPUs (AMD EPYC).", "r²SCAN single points at the full cutoff, on the fine mesh with a search for lower electronic states, and on the coarse mesh, in our DFT code, 2 runs (161 to 162 atoms): 440 to 557 s each on 32 vCPUs (AMD EPYC).", "single points in PBEsol, RPBE, optB86b-vdW, in our DFT code, 2 runs (161 to 162 atoms): 196 to 198 s each on 8 vCPUs (AMD EPYC).", "relaxations of a reference crystal or molecule in each functional, in our DFT code, 8 runs (1 to 9 atoms): 5 to 43 s each on 8 vCPUs (AMD EPYC, Intel Xeon).", "a search for forms and paths with the learned potential PET-OMat-S 1.0, which only proposes structures (161 atoms): 1,336 s on 8 vCPUs (AMD EPYC).", "a stretch of the search for the lowest path, which is many r²SCAN relaxations and elastic bands, in our DFT code, 2 runs (161 atoms): 619 to 969 s each on one H100.", "a search for forms and paths with the learned potential PET-MAD-S 1.6, which only proposes structures (161 atoms): 4,436 s on 8 vCPUs (AMD EPYC).", "r²SCAN single points at the full cutoff, on the fine mesh with a search for lower electronic states, and on the coarse mesh, in our DFT code, 6 runs (161 to 162 atoms): 33 to 39 s each on one H100.", "single points in PBEsol, RPBE, optB86b-vdW, in our DFT code, 2 runs (161 to 162 atoms): 16 to 31 s each on one H100.", "a search for single sites' forms with the learned potential PET-OMat-S 1.0, which only proposes structures, 2 runs (161 to 162 atoms): 57 to 294 s each on 4 vCPUs (AMD EPYC, Intel Xeon).", "r²SCAN relaxations of one site, in our DFT code, 2 runs (161 to 162 atoms): 103 to 478 s each on 8 vCPUs (AMD EPYC)."]}